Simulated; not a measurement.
{"subject": "A step of wet etching: the Si–Si bond of Si(OH)₃–SiH₃, attacked in water by HF, with no further water molecules", "context": "The cluster is a free molecule that stands for one site of silicon, with no lattice to hold it. The etchant is met in dilute HF. Clusters and etchants are crossed systematically, so this needn't be a workable etch, and one step's rate isn't a film's etch rate.", "cluster_smiles": "O[Si:1](O)(O)[SiH3:2]", "etchant_smiles": "[FH:3]", "numbered_atoms": "1 is the centre, 2 leaves it, and 3 or an atom like it attacks. Protons on N, O, S and halogens are free to move, so the names are of the starting forms.", "total_charge": 0, "method": {"search": "A learned potential (OrbMol-v2), with a correction for the solvent that we fitted to DFT, searched at random for the complexes, intermediates and saddles, with protons passing directly or by way of the other molecules. It kept only paths on which the named etchant breaks the named bond, though a water may bind the centre too, and which leave the cluster's other bonds whole. So an attack by another of the molecules, on another bond or on a capping group may be faster. Most of that search ran on a quicker network that we taught to copy the potential, which then refined the lowest. All structures are closed shells, so no path by way of radicals, or of the solid's own electrons and holes, was searched.", "structures_and_vibrations": "B3LYP-D4 in PySCF, in a C-PCM continuum of water with SMD's radii (but at least 2 Å for metals), then converged the lowest candidates, followed each saddle downhill to both its ends by relaxations in short steps, and gave the vibrations, by differences of its forces. Its basis is def2-SVP on H to F, and def2-TZVP on heavier atoms without the main groups' f functions, with diffuse functions on N, chalcogens and halogens. Every structure, vibration and energy here is from DFT or beyond. ", "energies": "Final energies are single points by PySCF, in the def2-TZVPD basis with density fitting, in SMD's continuum of water at 25 °C, with SMD18's radii for Br and I and at least 2 Å for each metal. Elements past Kr have def2's scalar-relativistic core potentials, and there is no other relativity, no spin–orbit coupling and no counterpoise correction. The second continuum is C-PCM, with 1.2 times the van der Waals radii (1.32 Å for H, and at least 2.4 Å for metals) and no surface tensions. The values in a vacuum are on the same structures. There most ions with two or more negative charges don't bind their last electrons, which only the basis holds in. CCSD(T) is a composite estimate of its basis limit in a vacuum, with ωB97M-V's solvation energy added: Hartree–Fock in quadruple zeta, MP2's correlation extrapolated from triple and quadruple zeta (both by PySCF), and Psi4's DLPNO-CCSD(T) less its local MP2 in triple zeta, with its normal cut-offs, but for a tight one on pairs and looser ones on triples. The bases are jun-cc-pV(n+d)Z for H, B to F and Al to Cl, cc-pwCVnZ for the d block, and aug-cc-pwCVnZ less its highest diffuse shell for the heavier p block, with core potentials from Cu on. The d block's outer cores and the heavier p block's d shells are correlated, and other cores are frozen. On 14 small reactions of ours, the local approximation was 0.014 eV (0.6% of their mean size) from canonical CCSD(T) on average, and at most 0.04 eV (3%), and bound every complex a little too weakly.", "charges_and_bond_orders": "Charges, Wiberg's bond orders (both in intrinsic atomic orbitals) and frontier levels are ωB97M-V's in SMD. Atoms are numbered by their lines in that point's own structure, and angles are in degrees.", "free_energies": "A free energy adds to each method's energy the zero-point and thermal terms of a rigid rotor and harmonic oscillator, with Grimme's free-rotor entropy for soft modes, at 1 mol/L. Each state is the lowest arrangement that was found for it, with no symmetry number or entropy of conformers, so values are for one bond. Changes of conformer and of hydrogen bonds, the moves of protons away from an intermediate's centre or within the reactants' and products' complexes, and a metal's uptake of water are all taken to be fast.", "barriers_and_rates": "The barrier is the largest rise in free energy along the path, from the separate reactants, their complex, or any intermediate that is reached before that rise's top. B3LYP-D4, with estimated thermal terms, judges which minima off the path are so reached. But where such a minimum seemed deep enough to raise the barrier, and its way in lay within about 30 kJ/mol of that top, ωB97M-V at 25 °C settles it for all methods. Every method's barrier is along the path that is lowest by ωB97M-V, which needn't be its own lowest. Rates are Eyring's, with no tunnelling or recrossing. The continuum is that of pure water at 25 °C at every temperature, which is a rough stand-in for a hot or concentrated bath, and its own entropy is counted in the energy. Bringing molecules together costs a gas's entropy here, so a barrier from the separate reactants probably grows too fast with temperature, by roughly 15 kJ/mol in 100 K, and these rates give no reliable activation energy."}, "known_errors": "These calculations missed their check against measurements, in every method. On 31 measured rates of molecules in water, ωB97M-V's barriers are 13 kJ/mol (17%) off on average, which is over a hundredfold in rate. It orders 49 of 53 clearly different pairs of molecules' rates rightly, but its differences are about as far off as the measured ones are large. Against 19 etch rates of Si, Ge and their compounds, each taken as one site's barrier, it's 27 kJ/mol (30%) off, and orders only 16 of 21 clear pairs rightly, so it doesn't predict selectivities. Its 22 activation energies are 30 kJ/mol (51%) too low on average. No molecule tested an oxidation, fluoride's attack on Si, or any bond of Si or Ge but Si–O, and nothing tested HfO₂, ZrO₂, a low-k film or any III–V compound but AlN. For Si–Si and Si–H bonds, ωB97M-V's barriers are 4 kJ/mol (5%) off on average against five etch rates of silicon, in baths with no oxidant. In our own tests, three new searches in place of the one, with an earlier and less thorough way of following them up, moved 102 barriers by 4 kJ/mol (6%) on average, 13 of them by over 10, and by at most 26. Converging and vibrating the structures again in a triple-zeta basis on every atom moved 21 smaller cases' barriers by 1.2 kJ/mol (1.4%) on average, and by at most 4. The forces leave out the grid's response. Adding it, on a finer grid, moved 34 structures' free energies by 0.3 kJ/mol on average (0.4% of a typical barrier), and by at most 3.", "separate_reactants": {"about": "The zero of every level is the cluster alone at 1 mol/L, and the etchant together with its waters at 1 mol/L, each in the continuum.", "cluster": {"centre": "Si2", "centre's_charge": 1.56, "centre's_neighbours": [{"atoms": "Si2–Si5", "group": "SiH₃, which leaves", "length_ang": 2.341, "bond_order": 0.9, "charge": 0.3}, {"atoms": "Si2–O1", "group": "OH", "length_ang": 1.649, "bond_order": 0.74, "charge": -0.91, "hydrogen_bonds_accepted": 0, "angle_from_the_leaving_atom": 114}, {"atoms": "Si2–O3", "group": "OH", "length_ang": 1.648, "bond_order": 0.76, "charge": -0.91, "hydrogen_bonds_accepted": 0, "angle_from_the_leaving_atom": 105}, {"atoms": "Si2–O4", "group": "OH", "length_ang": 1.649, "bond_order": 0.74, "charge": -0.91, "hydrogen_bonds_accepted": 0, "angle_from_the_leaving_atom": 114}], "highest_filled_eV": -10.131, "lowest_empty_eV": 0.69}, "etchant_with_its_waters": {"molecules": "HF", "highest_filled_eV": -14.328}}, "mechanism": "direct: no adduct of the new group was found to lie on the path", "lowest_path_found": [{"point": "the reactants' complex", "molecules": "Si₂H₆O₃ + HF", "free_energy_at_25_C_kJ_per_mol": {"ωB97M-V": 6.8, "PBE0-D3(BJ)": 3.4, "r²SCAN-D4": 2.9, "LC-ωPBE-D3(BJ)": 6.2, "CCSD(T)": 8.2, "ωB97M-V in C-PCM": 5.2}, "energy_without_thermal_terms_by_ωB97M-V_kJ_per_mol": -28.0, "centre": "Si2", "centre's_charge": 1.56, "centre's_neighbours": [{"atoms": "Si2–Si5", "group": "SiH₃, which leaves", "length_ang": 2.339, "bond_order": 0.91, "charge": 0.32}, {"atoms": "Si2–O1", "group": "OH", "length_ang": 1.668, "bond_order": 0.68, "charge": -0.85, "hydrogen_bonds_accepted": 1, "angle_from_the_leaving_atom": 113}, {"atoms": "Si2–O3", "group": "OH", "length_ang": 1.643, "bond_order": 0.76, "charge": -0.91, "hydrogen_bonds_accepted": 0, "angle_from_the_leaving_atom": 115}, {"atoms": "Si2–O4", "group": "OH", "length_ang": 1.641, "bond_order": 0.78, "charge": -0.91, "hydrogen_bonds_accepted": 0, "angle_from_the_leaving_atom": 106}]}, {"point": "saddle 1", "what": "Between the two ends of its descents, Si2–F6 forms, Si2–Si5 breaks and H13 moves from F6 to Si5.", "unstable_mode_per_cm": "1109i", "that_mode_mostly_changes": ["F6–H13", "Si5–H13"], "free_energy_at_25_C_kJ_per_mol": {"ωB97M-V": 163.3, "PBE0-D3(BJ)": 159.6, "r²SCAN-D4": 140.4, "LC-ωPBE-D3(BJ)": 166.1, "CCSD(T)": 177.5, "ωB97M-V in C-PCM": 164.5}, "energy_without_thermal_terms_by_ωB97M-V_kJ_per_mol": 131.9, "centre": "Si2", "centre's_charge": 1.77, "centre's_neighbours": [{"atoms": "Si2–Si5", "group": "SiH₃, which leaves", "length_ang": 2.616, "bond_order": 0.36, "charge": 0.51}, {"atoms": "Si2–O1", "group": "OH", "length_ang": 1.62, "bond_order": 0.79, "charge": -0.89, "hydrogen_bonds_accepted": 0, "angle_from_the_leaving_atom": 115}, {"atoms": "Si2–O3", "group": "OH", "length_ang": 1.622, "bond_order": 0.79, "charge": -0.89, "hydrogen_bonds_accepted": 0, "angle_from_the_leaving_atom": 116}, {"atoms": "Si2–O4", "group": "OH", "length_ang": 1.63, "bond_order": 0.74, "charge": -0.89, "hydrogen_bonds_accepted": 0, "angle_from_the_leaving_atom": 86}, {"atoms": "Si2–F6", "group": "F", "length_ang": 2.354, "bond_order": 0.15, "charge": -0.69, "hydrogen_bonds_accepted": 0, "angle_from_the_leaving_atom": 75}, {"atoms": "Si2–H13", "group": "H", "length_ang": 1.73, "bond_order": 0.28, "charge": 0.11, "angle_from_the_leaving_atom": 41}], "other_changing_bonds": [{"atoms": "Si5–H13", "length_ang": 1.749, "bond_order": 0.44}, {"atoms": "F6–H13", "length_ang": 1.321, "bond_order": 0.19}]}, {"point": "the products' complex", "molecules": "SiH₃O₃F + SiH₄", "free_energy_at_25_C_kJ_per_mol": {"ωB97M-V": -138.6, "PBE0-D3(BJ)": -118.4, "r²SCAN-D4": -135.7, "LC-ωPBE-D3(BJ)": -124.6, "CCSD(T)": -134.6, "ωB97M-V in C-PCM": -138.6}, "energy_without_thermal_terms_by_ωB97M-V_kJ_per_mol": -166.4, "centre": "Si2", "centre's_charge": 2.02, "centre's_neighbours": [{"atoms": "Si2–Si5", "group": "SiH₄, which leaves", "length_ang": 4.058, "bond_order": 0, "charge": 0.58}, {"atoms": "Si2–O1", "group": "OH", "length_ang": 1.621, "bond_order": 0.77, "charge": -0.91, "hydrogen_bonds_accepted": 0}, {"atoms": "Si2–O3", "group": "OH", "length_ang": 1.623, "bond_order": 0.77, "charge": -0.91, "hydrogen_bonds_accepted": 0}, {"atoms": "Si2–O4", "group": "OH", "length_ang": 1.62, "bond_order": 0.77, "charge": -0.91, "hydrogen_bonds_accepted": 0}, {"atoms": "Si2–F6", "group": "F", "length_ang": 1.608, "bond_order": 0.62, "charge": -0.59, "hydrogen_bonds_accepted": 0}], "imaginary_modes_counted_as_real_per_cm": ["18i"]}], "barrier": {"at_25_C_kJ_per_mol": {"ωB97M-V": 163.3, "PBE0-D3(BJ)": 159.6, "r²SCAN-D4": 140.4, "LC-ωPBE-D3(BJ)": 166.1, "CCSD(T)": 177.5, "ωB97M-V in C-PCM": 164.5}, "range_over_the_methods_kJ_per_mol": 37.1, "that_range_as_percent_of_ωB97M-V's_barrier": 23, "by_ωB97M-V_it_runs": "from the separate reactants to saddle 1", "its_parts_by_ωB97M-V_kJ_per_mol": {"energy_in_a_vacuum": 116.8, "the_continuum": 15.1, "zero_point_energy": -0.2, "thermal_enthalpy": -3.2, "minus_T_times_entropy": 34.9}, "the_same_rise_by_the_structures'_B3LYP-D4_kJ_per_mol": 168.9}, "rates": [{"celsius": 25, "barrier_by_ωB97M-V_kJ_per_mol": 163.3, "log10_of_the_rate_per_second_with_1_mol_per_L_of_etchant": {"ωB97M-V": -15.8, "PBE0-D3(BJ)": -15.2, "r²SCAN-D4": -11.8, "LC-ωPBE-D3(BJ)": -16.3, "CCSD(T)": -18.3, "ωB97M-V in C-PCM": -16.0}, "log10_of_the_dilute_rate_constant_from_the_separate_reactants_by_ωB97M-V_L_per_mol_s": -15.8}, {"celsius": 80, "barrier_by_ωB97M-V_kJ_per_mol": 169.7, "log10_of_the_rate_per_second_with_1_mol_per_L_of_etchant": {"ωB97M-V": -12.2, "PBE0-D3(BJ)": -11.7, "r²SCAN-D4": -8.8, "LC-ωPBE-D3(BJ)": -12.6, "CCSD(T)": -14.3, "ωB97M-V in C-PCM": -12.4}}], "another_path": {"mechanism": "dissociative: the bond breaks before the new group binds", "points": ["the reactants' complex", {"point": "saddle 2", "what": "Between the two ends of its descents, Si2–Si5 breaks, H8 moves from O3 to F6 and H13 moves from F6 to Si5.", "unstable_mode_per_cm": "1089i", "that_mode_mostly_changes": ["F6–H13", "Si5–H13"], "free_energy_at_25_C_kJ_per_mol": {"ωB97M-V": 177.3, "PBE0-D3(BJ)": 172.3, "r²SCAN-D4": 154.5, "LC-ωPBE-D3(BJ)": 179.5, "CCSD(T)": 189.7, "ωB97M-V in C-PCM": 178.4}, "energy_without_thermal_terms_by_ωB97M-V_kJ_per_mol": 150.9, "centre": "Si2", "centre's_charge": 1.78, "centre's_neighbours": [{"atoms": "Si2–Si5", "group": "SiH₄, which leaves", "length_ang": 2.649, "bond_order": 0.34, "charge": 0.6}, {"atoms": "Si2–O1", "group": "OH", "length_ang": 1.614, "bond_order": 0.79, "charge": -0.89, "hydrogen_bonds_accepted": 0, "angle_from_the_leaving_atom": 96}, {"atoms": "Si2–O3", "group": "OH", "length_ang": 1.616, "bond_order": 0.82, "charge": -0.91, "hydrogen_bonds_accepted": 0, "angle_from_the_leaving_atom": 124}, {"atoms": "Si2–O4", "group": "OH", "length_ang": 1.614, "bond_order": 0.79, "charge": -0.89, "hydrogen_bonds_accepted": 0, "angle_from_the_leaving_atom": 95}], "other_changing_bonds": [{"atoms": "Si5–H13", "length_ang": 1.695, "bond_order": 0.47}, {"atoms": "F6–H13", "length_ang": 1.408, "bond_order": 0.15}]}, {"point": "intermediate 1", "what": "an intermediate with the bond broken and nothing in its place", "molecules": "SiH₂O₃ + SiH₄ + HF", "free_energy_at_25_C_kJ_per_mol": {"ωB97M-V": 95.7, "PBE0-D3(BJ)": 103.9, "r²SCAN-D4": 88.4, "LC-ωPBE-D3(BJ)": 108.4, "CCSD(T)": 104.9, "ωB97M-V in C-PCM": 95.4}, "energy_without_thermal_terms_by_ωB97M-V_kJ_per_mol": 67.1, "centre": "Si2", "centre's_charge": 1.9, "centre's_neighbours": [{"atoms": "Si2–Si5", "group": "SiH₄, which leaves", "length_ang": 3.041, "bond_order": 0.09, "charge": 0.75}, {"atoms": "Si2–O1", "group": "OH", "length_ang": 1.609, "bond_order": 0.82, "charge": -0.88, "hydrogen_bonds_accepted": 0, "angle_from_the_leaving_atom": 107}, {"atoms": "Si2–O3", "group": "O", "length_ang": 1.543, "bond_order": 1.12, "charge": -1.03, "hydrogen_bonds_accepted": 1, "angle_from_the_leaving_atom": 80}, {"atoms": "Si2–O4", "group": "OH", "length_ang": 1.609, "bond_order": 0.81, "charge": -0.89, "hydrogen_bonds_accepted": 0, "angle_from_the_leaving_atom": 109}]}, {"point": "saddle 3", "what": "Between the two ends of its descents, Si2–F6 forms and H8 moves from F6 to O3.", "unstable_mode_per_cm": "526i", "that_mode_mostly_changes": ["F6–H8", "O3–H8"], "free_energy_at_25_C_kJ_per_mol": {"ωB97M-V": 128.7, "PBE0-D3(BJ)": 139.9, "r²SCAN-D4": 119.4, "LC-ωPBE-D3(BJ)": 141.5, "CCSD(T)": 146.1, "ωB97M-V in C-PCM": 129.8}, "energy_without_thermal_terms_by_ωB97M-V_kJ_per_mol": 104.3, "centre": "Si2", "centre's_charge": 1.92, "centre's_neighbours": [{"atoms": "Si2–Si5", "group": "SiH₄, which leaves", "length_ang": 3.107, "bond_order": 0.09, "charge": 0.75}, {"atoms": "Si2–O1", "group": "OH", "length_ang": 1.601, "bond_order": 0.84, "charge": -0.87, "hydrogen_bonds_accepted": 0, "angle_from_the_leaving_atom": 112}, {"atoms": "Si2–O3", "group": "OH", "length_ang": 1.585, "bond_order": 0.92, "charge": -0.96, "hydrogen_bonds_accepted": 0, "angle_from_the_leaving_atom": 79}, {"atoms": "Si2–O4", "group": "OH", "length_ang": 1.601, "bond_order": 0.84, "charge": -0.88, "hydrogen_bonds_accepted": 0, "angle_from_the_leaving_atom": 97}, {"atoms": "Si2–F6", "group": "F", "length_ang": 2.507, "bond_order": 0.12, "charge": -0.7, "hydrogen_bonds_accepted": 1, "angle_from_the_leaving_atom": 142}], "other_changing_bonds": [{"atoms": "O3–H8", "length_ang": 1.118, "bond_order": 0.52}, {"atoms": "F6–H8", "length_ang": 1.283, "bond_order": 0.29}]}, "the products' complex"], "barrier_at_25_C_kJ_per_mol": {"ωB97M-V": 177.3, "PBE0-D3(BJ)": 172.3, "r²SCAN-D4": 154.5, "LC-ωPBE-D3(BJ)": 179.5, "CCSD(T)": 189.7, "ωB97M-V in C-PCM": 178.4}}, "net_reaction": {"about": "That bond's reaction with the neutral reagent, between separate molecules in the continuum with no explicit water, each at 1 mol/L but for water, which is pure. Against eight measured equilibria, ωB97M-V's net reactions are 28 kJ/mol (109%) too favourable for the four in which HF replaces a borate's OH, and 6 (47%) off on average for the rest. Against the NBS tables (Wagman et al., J. Phys. Chem. Ref. Data 11, Suppl. 2, 1982), ωB97M-V in SMD hydrates a lone HF 14 kJ/mol (43%) too weakly, and a water 4 kJ/mol (16%) too strongly, which by itself makes the side with HF too high.", "smiles": "F + O[Si](O)(O)[SiH3] >> O[Si](O)(O)F + [SiH4]", "free_energy_at_25_C_kJ_per_mol": {"ωB97M-V": -163.8, "PBE0-D3(BJ)": -142.8, "r²SCAN-D4": -160.7, "LC-ωPBE-D3(BJ)": -148.9, "CCSD(T)": -160.9, "ωB97M-V in C-PCM": -165.5}, "energy_without_thermal_terms_by_ωB97M-V_kJ_per_mol": -155.5}, "other_saddles_or_held_points": {"about": "These are the structures' own B3LYP-D4 energies, with no thermal terms, above the reactants' complex. None is on the paths above.", "list": [{"between": ["the reactants' complex", "an adduct"], "is_a_saddle": true, "energy_kJ_per_mol": 85.2, "changing_bonds_ang": ["O–H 1.03", "Si–F 2.26", "F–H 1.51"]}]}, "starts_in_the_search": 14119, "series": ["Si–SiH₃, with OH or SiH₃ on the centre, in which what changes is the number of SiH₃ groups on the centre", "Si–SiH₃, with H or OH on the centre, in which what changes is the number of OH groups on the centre", "Si–SiH₃, with OH or F on the centre, in which what changes is the number of F groups on the centre", "M(OH)₃–M′H₃, in which what changes is the elements M and M′", "Si(OH)₃ bound to a larger piece of Si or SiGe, in which what changes is the group that leaves", "Si(OH)₃ bound to a substituted Si, in which what changes is the group that leaves", "Si(OH)₃ bound to a dopant, in which what changes is the group that leaves", "Si(OH)₃–SiH₃ with each etchant"], "structures_ang": {"the separate cluster": ["O -1.732 -1.015 0.006", "Si -0.203 -0.495 -0.323", "O 0.936 -1.598 0.124", "O -0.298 -0.325 -1.960", "Si 0.374 1.481 0.791", "H -1.951 -1.254 0.920", "H 0.886 -2.505 -0.220", "H 0.492 -0.037 -2.441", "H 0.319 1.281 2.263", "H -0.574 2.564 0.421", "H 1.750 1.904 0.418"], "the reactants' complex": ["O -0.733 1.228 -0.392", "Si -0.235 -0.168 0.372", "O 0.644 0.501 1.588", "O -1.523 -1.036 0.901", "Si 0.975 -1.591 -1.035", "F -0.107 3.613 0.093", "H -1.336 1.169 -1.150", "H 1.113 -0.078 2.209", "H -2.168 -0.638 1.509", "H 1.466 -2.763 -0.265", "H 2.136 -0.859 -1.601", "H 0.109 -2.066 -2.144", "H -0.343 2.686 -0.086"], "saddle 1": ["O -1.882 -0.541 0.836", "Si -0.715 0.424 0.261", "O -1.033 1.612 -0.796", "O -0.140 1.132 1.612", "Si 1.637 -0.703 0.051", "F -0.869 -0.956 -1.641", "H -2.269 -1.171 0.206", "H -1.282 1.343 -1.696", "H 0.366 1.957 1.552", "H 2.102 -1.622 -1.013", "H 1.609 -1.357 1.373", "H 2.378 0.574 0.035", "H 0.099 -0.692 -0.781"], "the products' complex": ["O -0.758 1.479 1.584", "Si 0.314 0.265 1.680", "O 1.482 0.257 0.554", "O -0.448 -1.164 1.638", "Si -0.470 -0.393 -2.247", "F 0.981 0.493 3.125", "H -1.297 1.576 0.784", "H 2.052 1.031 0.426", "H 0.047 -1.978 1.460", "H 0.756 0.299 -2.711", "H -1.195 0.470 -1.281", "H -1.353 -0.659 -3.411", "H -0.111 -1.677 -1.599"], "saddle 2": ["O 0.143 2.013 0.576", "Si -0.510 0.538 0.652", "O -0.434 -0.205 2.086", "O -1.984 0.681 0.011", "Si 0.626 -0.380 -1.558", "F 1.039 -1.885 0.815", "H 0.973 2.214 1.038", "H 0.128 -1.019 2.023", "H -2.636 -0.033 0.096", "H 0.032 -1.620 -2.089", "H 2.100 -0.330 -1.595", "H 0.009 0.832 -2.134", "H 0.513 -0.806 0.079"], "intermediate 1": ["O -0.491 1.386 -1.982", "Si -0.082 0.059 -1.170", "O -1.106 -0.853 -0.462", "O 1.310 -0.432 -1.811", "Si 0.413 0.887 1.715", "F -1.113 -3.071 0.499", "H -1.346 1.816 -1.813", "H 0.679 0.933 0.198", "H 1.727 -1.254 -1.503", "H 0.686 -0.501 2.126", "H 1.401 1.863 2.219", "H -0.985 1.315 1.889", "H -1.093 -2.149 0.095"], "saddle 3": ["O -0.347 2.041 0.690", "Si 0.418 0.662 0.419", "O 1.157 0.279 -0.930", "O 0.684 -0.029 1.838", "Si -1.477 -1.525 -0.714", "F 2.707 1.638 0.122", "H -0.556 2.652 -0.036", "H 2.075 0.870 -0.688", "H 1.186 -0.857 1.913", "H -1.539 -1.136 -2.134", "H -2.785 -1.869 -0.123", "H -0.411 -2.492 -0.396", "H -1.112 -0.234 0.038"]}, "run_times": ["search by a learned potential (OrbMol-v2) plus a model of solvation, 2 runs (11 to 13 atoms): 36 to 893 s each on 16 vCPUs (AMD EPYC, Intel Xeon).", "convergence of saddles, with the descents to their ends, by B3LYP-D4 in C-PCM water, in PySCF, 5 runs (13 atoms): 51 to 349 s each on 4 vCPUs (AMD EPYC).", "relaxation of the lowest candidates by B3LYP-D4 in C-PCM water, in PySCF, 7 runs (2 to 13 atoms): 12 to 203 s each on 4 vCPUs (AMD EPYC).", "vibrations by B3LYP-D4 in C-PCM water, in PySCF, 10 runs (2 to 13 atoms): 7 to 485 s each on 4 vCPUs (AMD EPYC, Intel Xeon).", "search by a learned potential (OrbMol-v2) plus a model of solvation, 3 runs (2 to 8 atoms): 11 to 142 s each on 4 vCPUs (AMD EPYC).", "def2-TZVPD single points in PySCF, in four functionals in SMD water, and in ωB97M-V also in C-PCM and a vacuum, 10 runs (2 to 13 atoms): 11 to 190 s each on 4 vCPUs (AMD EPYC, Intel Xeon)."]}